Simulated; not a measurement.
{"formula": "C11H15N3O3S", "space_group": "P-1", "property": "effective masses", "method": {"name": "r²SCAN+rVV10 without spin–orbit coupling or phonons, as the bare bands' conductivity masses, averaged over each edge's carriers at 300 K", "program": "The DFT code and BoltzTraP2 26.3.1"}, "notes": ["A carrier's mass is the harmonic mean over directions.", "The distance to the next band is the least at one k-point, among the states within 0.1 eV of the edge.", "Values are capped at 50 mₑ. A heavier mass is only rough, and the interpolation's noise can make it far too light.", "Coordinates of k are in the reciprocal axes of the conventional cell.", "The remaining notes are on the crystal's structure and ground state.", "In a crystal of molecules, the gap in r²SCAN+rVV10 was typically 35 to 45% narrower than by G₀W₀ in our tests."], "structure": {"cell": {"a": 5.479, "b": 10.457, "c": 10.515, "alpha": 82.62, "beta": 76.16, "gamma": 88.64}, "sites": [["C", "2i", -0.0031, 0.2037, 0.4228], ["C", "2i", 0.009, 0.2355, 0.5557], ["C", "2i", 0.015, 0.4827, 0.8394], ["C", "2i", 0.0756, 0.7426, 0.0772], ["C", "2i", 0.1495, 0.6134, 0.0886], ["C", "2i", 0.167, 0.2264, 0.8568], ["C", "2i", 0.1525, 0.0789, 0.2259], ["C", "2i", 0.1692, 0.1093, 0.3581], ["C", "2i", 0.2572, 0.4491, 0.7759], ["C", "2i", 0.2543, 0.8436, -0.0057], ["C", "2i", 0.3343, 0.3212, 0.7831], ["H", "2i", -0.0332, 0.0388, 0.2328], ["H", "2i", 0.0442, 0.4176, 0.1675], ["H", "2i", -0.0386, 0.3357, 0.5681], ["H", "2i", 0.1977, 0.221, 0.5705], ["H", "2i", 0.1205, 0.8267, 0.367], ["H", "2i", 0.1722, 0.1673, 0.1567], ["H", "2i", 0.1781, 0.94, 0.0038], ["H", "2i", 0.2267, 0.1266, 0.8613], ["H", "2i", 0.2955, 0.8282, 0.8905], ["H", "2i", 0.3087, 0.6169, 0.5131], ["H", "2i", 0.3376, 0.5882, 0.038], ["H", "2i", 0.2975, 0.0111, 0.1892], ["H", "2i", 0.4338, 0.8385, 0.0228], ["H", "2i", 0.4135, 0.057, 0.5734], ["H", "2i", 0.522, 0.2961, 0.7322], ["O", "2i", 0.3225, 0.4874, 0.3951], ["O", "2i", 0.4871, 0.9686, 0.3597], ["O", "2i", 0.4767, 0.3501, 0.216], ["N", "2i", 0.1599, 0.7485, 0.6444], ["N", "2i", 0.3344, 0.6638, 0.5889], ["N", "2i", 0.3259, 0.0573, 0.4228], ["S", "2i", 0.4723, 0.5713, 0.6911]], "relaxed_in": "r²SCAN+rVV10", "starting_structure": "a measured one from the Crystallography Open Database"}, "values": {"electron_mass_mₑ": 3.9, "electron_masses_by_direction_mₑ": {"at 20° from [1−10]": 2.3, "at 28° from [110]": 4.4, "at 19° from the normal to the ab plane": 11}, "electron_density_of_states_mass_mₑ": 3.6, "effective_density_of_conduction_states_at_300_K_per_cm3": 1.7e+20, "conduction_bottom_at": "zone-boundary point k = (0.5, −0.5, 0)", "distance_to_the_next_conduction_band_eV": 0.24, "hole_mass_mₑ": 8.7, "hole_masses_by_direction_mₑ": {"at 3° from a": 3.1, "at 18° from [11−1]": 49, "at 19° from [1−1−1]": "over 50"}, "hole_density_of_states_mass_mₑ": 7.8, "effective_density_of_valence_states_at_300_K_per_cm3": 5.5e+20, "valence_top_at": "zone-boundary point k = (0, 0.5, 0.5)", "distance_to_the_next_valence_band_eV": 0.05}, "ground_state": {"method": "r²SCAN+rVV10", "program": "dft", "energy_above_hull_meV_per_atom": 283, "magnetic_order": "none"}, "notes_on_the_results": {"notes": ["Holes, whose edge lies at the zone-boundary point k = (0, 0.5, 0.5): 3.12 mₑ at 3° from a, 48.9 at 18° from [11−1] and 190 at 19° from [1−1−1], with a harmonic mean of 8.67. Their density-of-states mass, with all bands and valleys, is 7.83 mₑ. At the edge's own wavevector, the next band lies 0.11 eV lower. Among the states within 0.1 eV of the edge, that vertical distance falls to about 0.05 eV.", "The remaining notes are on the crystal's structure and ground state.", "Its volume ends 10% smaller and its cell's c ends 8% shorter than in the measured structure from which it began. The calculation leaves out thermal and zero-point expansion."], "on_the_method": {"known_error": "We have no test on crystals of molecules or on bands as narrow as its electrons' and holes', whose masses depend strongly on the functional, and whose real carriers often hop as small polarons."}}, "run_times": {"this_property": ["r²SCAN+rVV10 single point with band energies, 5 runs (66 atoms, 20 k-points): from 20 s (bands at 20 k-points) to 90 s (bands at 320 k-points) on 16 vCPUs, summing to 4.8 min.", "BoltzTraP2, band interpolation and Boltzmann transport (66 atoms, 4 bands, 325 irreducible k-points): 3 s on 4 vCPUs (AMD EPYC).", "Together these used 76 vCPU-minutes."]}}